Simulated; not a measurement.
{"formula": "GdAlO3", "space_group": "Pm-3m", "property": "magnetic ordering temperature, exchange couplings and magnons", "method": {"name": "r²SCAN fit to collinear orders' energies, with a classical Monte Carlo", "program": "The DFT code and UppASD 6.0.2", "known_error": "Our tests had too few crystals with such spins to give its error."}, "notes": ["The couplings are from the energies of collinear orders, with the relaxed crystal held. 14 runs were made, in cells of up to 20 atoms. The k-meshes have 48 to 125 points.", "The magnons are from linear spin-wave theory without anisotropy.", "The Curie–Weiss temperature is much rougher than an ordering temperature, and can have the wrong sign where couplings compete.", "A coupling's neighbours are the number of such pairs that an atom of its first site has, on average.", "With the same couplings, quantum spins S would have mean-field and Curie–Weiss temperatures (S + 1)/S times as large as these classical ones.", "The model leaves out the spins' dipolar energy, which matters where they order at a few kelvin.", "The remaining notes are on the crystal's structure and ground state.", "The gap in r²SCAN is typically 20 to 30% too narrow, by our tests.", "r²SCAN can choose the wrong magnetic order, or give one to a crystal that really has none."], "values": {"neel_temperature_K": 3.5, "mean_field_temperature_K": 4.8, "curie_weiss_temperature_K": -6.1, "model_keeps_the_order": true, "magnon_bandwidth_meV": 0.36, "fastest_magnon_speed_km_per_s": 0.13, "mean_spins_with_what_they_induce_μB": {"Gd": 7.0}, "chief_couplings": [{"pair": "Gd–Gd", "distance_Å": 3.7, "neighbours": 6, "spins": "opposed", "J_meV": -0.22}, {"pair": "Gd–Gd", "distance_Å": 5.24, "neighbours": 12, "spins": "parallel", "J_meV": -0.01}, {"pair": "Gd–Gd", "distance_Å": 6.42, "neighbours": 8, "spins": "opposed", "J_meV": -0.01}]}, "measured": ["Measured on GdAlO3 (Pnma): Curie-Weiss temperature -4.8 K.", "Measured on GdAlO3 (Pnma): Curie-Weiss temperature -4.81 K.", "Measured on GdAlO3 (phase not stated): Néel temperature 3.878 K (orthorhombic).", "Measured on GdAlO3 (Pnma): Néel temperature 3.87 K.", "Measured on GdAlO3 (Pnma): Néel temperature 3.69 K (specific heat peak)."], "structure": {"cell": {"a": 3.705}, "sites": [["Gd", "1a", 0, 0, 0], ["Al", "1b", 0.5, 0.5, 0.5], ["O", "3c", 0, 0.5, 0.5]], "relaxed_in": "r²SCAN", "starting_structure": "a calculated one from the Materials Project"}, "ground_state": {"method": "r²SCAN", "program": "dft", "energy_above_hull_meV_per_atom": 70, "magnetic_order": "antiferromagnetic"}, "notes_on_the_results": {"notes": ["They are fitted to E = −Σ J e·e over pairs of unit vectors, so a positive J favours parallel spins. There are 4 couplings, out to 7.4 Å, which take in those of longer bonds. Of the couplings, 1 is too small to tell from none, and taken as none. The fit misses the energies by 0.00 meV per spin, where those energies span 1.4 meV per spin.", "All of one atom's couplings add up to: Gd +1.25 meV. In such a sum each counts as positive where it favours this order. In the model, parallel spins lie 1.4 meV per spin above this order, with the structure held.", "In the model this order is stable against every small turn, so no spiral, canting or other order lies lower.", "The remaining notes are on the crystal's structure and ground state.", "The crystal lies 70 meV per atom above another structure of this formula, a measured one (COD 2014561) in space group Pnma."]}, "run_times": {"this_property": ["r²SCAN single point, 14 runs (spin-polarised): from 5 s (10 atoms, 5×5×5 k-mesh) to 12 s (20 atoms, 54 k-points) on 4 vCPUs (AMD EPYC), summing to 2.0 min.", "UppASD, classical Heisenberg Monte Carlo temperature scan with the model's ground state and spin waves (2 spins and 26 couplings per cell, supercells of some thousands of spins): 28 s on 16 vCPUs (AMD EPYC).", "Together these used 15 vCPU-minutes."]}}